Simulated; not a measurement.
{"formula": "Cs2Ca2NpO6", "space_group": "C2/m", "property": "relaxed structure and formation energy", "method": {"name": "r²SCAN", "program": "dft", "known_error": "On compounds of Pa to Cm in our tests, with or without rVV10, it missed over 50 measured formation enthalpies by 0.07 to 0.08 eV per atom and 147 volumes by 2.2% on average."}, "notes": ["A learned potential took the relaxation's first steps, and DFT finished it. No distortion of lower symmetry was looked for, except any that an order of spins or orbitals brings, so the crystal may be unstable against one.", "The values with spin–orbit coupling rest on a further run, with no atom moved and the spins started along c. All the others leave it out. With Pa to Cm we haven't tested the coupling's effect on the formation energy against measurement, and it can differ much between functionals and between programs.", "The hull is built from a list of measured and predicted phases of these elements, in the same method. Most of those were relaxed by a learned potential and then loosely by DFT, which in a few left the potential's cell as it was.", "In our tests the cohesive energies of Th to Cm missed by up to 1 eV per atom.", "A label such as O1 counts that element's sites, in the structure's order.", "The formation energy is relative to bcc Cs, fcc Ca, α-Np and O₂ molecules.", "Our list of phases has no other structure of this formula, so none was compared.", "A partly filled 5f shell has several states in r²SCAN, and a calculation can end in one that is up to 0.1 eV per atom above the lowest, with another gap and another ranking of the magnetic orders.", "The moments on neptunium are the spins alone, without the orbital moment, which opposes the spin and is usually as large or larger. The real moments on neptunium, and their order, may be quite different, or they may vanish.", "Neptunium has no stable isotope, so this crystal is radioactive.", "With spin–orbit coupling a gap in r²SCAN is usually too narrow, so it needn't be nearer the real one than the gap without.", "r²SCAN can choose the wrong magnetic order, or give one to a crystal that really has none."], "caution": "Some of these results are doubtful; see the notes after them.", "values": {"formation_energy_eV_per_atom": -2.839, "energy_above_hull_meV_per_atom": 50, "cohesive_energy_eV_per_atom": 5.29, "band_gap_eV": 2.21, "gap_is_direct": false, "least_direct_gap_eV": 2.22, "density_g_per_cm3": 5.22, "volume_Å3_per_atom": 19.62, "magnetic_order": "ferromagnetic", "kind_of_order_is_decided_in_this_method": false, "net_moment_μB_per_formula_unit": 1.0, "formation_energy_with_spin_orbit_eV_per_atom": -2.865, "band_gap_with_spin_orbit_eV": 1.9, "dimensions_of_bonding": 3, "is_polar": false, "nearest_neighbours_Å": {"Np–O": 2.08, "Ca–O": 2.37, "Cs–O": 3.02}, "neighbours": {"Cs": "6 O (2 at 3.02, 2 at 3.08 and 2 at 3.18 Å)", "Ca": "6 O (2 at 2.37, 2 at 2.38 and 2 at 2.42 Å) [CaO₆ octahedron, angles 72 to 103°]", "Np": "6 O (2 at 2.08 and 4 at 2.09 Å) [NpO₆ octahedron, angles 84 to 96°]", "O1": "1 Np at 2.08 Å, 2 Ca at 2.38 Å and 2 Cs at 3.02 Å", "O2": "1 Np at 2.09 Å, 2 Ca at 2.37 and 2.42 Å and 2 Cs at 3.08 and 3.18 Å"}, "shortest_distances_of_other_pairs_Å": {"Ca–Ca": 3.4, "Cs–Cs": 3.44, "Ca–Np": 3.46, "Cs–Ca": 3.96}, "lowest_mixture_of_other_formulas": [{"formula": "Cs2NpO4", "space_group": "I4/mmm", "share_of_atoms": 0.636, "formation_energy_eV_per_atom": -2.701, "structure_is_from": "the Materials Project"}, {"formula": "CaO", "space_group": "Fm-3m", "share_of_atoms": 0.364, "formation_energy_eV_per_atom": -3.219, "structure_is_from": "the Materials Project"}], "energy_above_that_mixture_meV_per_atom": 50}, "structure": {"cell": {"a": 6.058, "b": 10.318, "c": 7.24, "beta": 107.51}, "sites": [["Cs", "4g", 0, 0.1709, 0], ["Ca", "4h", 0, 0.3353, 0.5], ["Np", "2c", 0, 0, 0.5], ["O", "4i", 0.2352, 0, 0.3413], ["O", "8j", 0.2011, 0.1501, 0.658]], "relaxed_in": "r²SCAN", "before_relaxation": {"source": "a calculated one from the Alexandria database", "space_group": "C2/m", "cell": {"a": 6.111, "b": 10.397, "c": 7.296, "beta": 107.39}, "sites": [["Cs", "4g", 0, 0.1708, 0], ["Ca", "4h", 0, 0.3353, 0.5], ["Np", "2c", 0, 0, 0.5], ["O", "4i", 0.2349, 0, 0.341], ["O", "8j", 0.2004, 0.1497, 0.6581]]}}, "notes_on_the_results": {"notes": ["The lowest orders that were compared lie within 1 meV per magnetic atom of each other, so in this method the crystal would order only below about 10 K, if at all, unless other pairs of spins couple more strongly.", "Through its 6 O, Ca shares edges with 3 Ca and 3 Np. Through its 6 O, Np shares edges with 6 Ca. That count leaves out Cs.", "The magnetic order is undecided, since the lowest states are too close to rank with confidence.", "The band gap is indirect, from the zone-boundary point k = (0, 1, 0.5) to Γ. Both edges of the gap belong to the majority spin. The least direct gap within one spin lies at Γ. r²SCAN puts the filled 5f levels of neptunium too high and the empty ones too low, so the real gap may be much wider than r²SCAN's, as it was by 1.5 to 2 eV in our tests of three dioxides. Here k is in the reciprocal axes of the conventional cell."]}, "run_times": {"relaxation_and_ground_state": ["The learned potential PET-OMat, first guess at the structure, which DFT may not use (11 atoms): 8 s on 4 vCPUs (Intel Xeon).", "r²SCAN single point, 10 runs: from 6 s (11 atoms, 30 k-points, light settings) to 54 s (22 atoms, 21 k-points, spin-polarised, light settings) on 4 vCPUs (Intel Xeon), summing to 4.1 min.", "r²SCAN single point, 11 runs (spin-polarised): from 11 s (22 atoms, 15 k-points, light settings) to 92 s (22 atoms, 96 k-points) on 16 vCPUs (Intel Xeon), summing to 5.4 min.", "r²SCAN relaxation (11 atoms, 48 k-points, spin-polarised, 6 steps): 32 s on 16 vCPUs (Intel Xeon).", "r²SCAN single point with band energies, 2 runs (11 atoms, 192 k-points, spin-polarised): 32 s (bands at 98 k-points) and 40 s (bands at 16 k-points) on 16 vCPUs (Intel Xeon).", "r²SCAN single point with band energies (11 atoms, 30 k-points, bands at 16 k-points, spin-polarised): 35 s on 4 vCPUs (Intel Xeon).", "r²SCAN+SOC single point with band energies, 2 runs (11 atoms, 30 k-points): 38 s (bands at 16 k-points) and 1.8 min (with a search for the band edges over many further k-points) on 16 vCPUs.", "Together these used 2.9 vCPU-hours."]}}